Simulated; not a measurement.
{"fragment": "Pt(CH3)2(cod)", "formula": "PtC10H18", "abbreviations": {"cod": "1,5-cyclooctadiene, C8H12"}, "face": "Pt(111)", "about": "Part of a network of reactions for the thermal atomic layer deposition of Pt on itself. The slab was cut from the crystal at rev-vdW-DF2's lattice (a = 3.954 Å), and is 6.8 Å thick, with its lowest 50% of atoms held. In rev-vdW-DF2's tests of this slab with Cl, CO and an adatom, a finer k-mesh than the energies' moved an energy of adsorption by up to 0.02 eV (1.5%), a wider cell (where the site was the same) by 0.03 eV (1.7%), and more held layers by 0.04 eV (2.7%), where the percentages are of those energies' mean size.", "method": "Plane-wave PAW DFT. rev-vdW-DF2 made the structures and vibrations, from starts that learned potentials proposed, and r²SCAN+rVV10, optB88-vdW and RPBE are single points on those structures. optB88-vdW is close kin to rev-vdW-DF2, so their agreement shows little, and RPBE has no dispersion, so it binds large fragments too weakly. A star marks what is adsorbed. Each fragment is alone in its cell on a clean face, where a film that grows is crowded and rough. Energies are electronic, with no zero-point energy unless they say so. The slab is Pt100, with its lowest 50 atoms held, in a cell of 1.69 nm² by 25 Å, with a dipole correction. Its k-mesh is 2×2 shifted for structures and 2×2 shifted for energies, which are extrapolated from a Gaussian smearing of 0.2 eV. Each energy had a search for lower electronic states. rev-vdW-DF2's also tested for a magnet, and the other methods have spin only where it found one. Free molecules and solids were relaxed in rev-vdW-DF2 too, in cells and meshes of their own, and each method has one cutoff for them and the slab. Atoms count as bonded within 1.22 times the sum of their covalent radii plus 0.1 Å, and hollows of different stacking aren't told apart. Wavenumbers are with the slab held still, so by the reduced mass the stretch of a bond to one of its atoms is too low, by up to about half where that atom is much the lighter.", "search": "The learned potential PET-MAD relaxed 112 starts, which were made by bringing the free molecule down onto the face, and as that could put its centre on the slab, 72 more that were docked. It then tried 96 changes to the lowest. Another learned potential relaxed 144 more starts. DFT relaxed 4 of the proposed structures.", "known_errors": ["Against 9 binding energies of H, O and small molecules on Ru, Rh and Ir, derived from measurements, the mean absolute error was 0.33 eV (29% of the mean size) in rev-vdW-DF2, 0.49 (43%) in r²SCAN+rVV10, 0.33 (29%) in optB88-vdW and 0.29 (25%) in RPBE. In rev-vdW-DF2, all of them were too strong. RPBE's error is mostly that of NH₃ and two alkanes, which it binds too weakly or not at all. In rev-vdW-DF2, 7 differences between them of over 0.2 eV (0.61 on average) were 25% off, and 100% had the right sign. So rev-vdW-DF2 missed our pass mark (0.2 eV and 25%, with differences under 50% off and 85% right in sign). Trends between faces are barely tested. No measured case had a halogen, a precursor or a large ligand, or was on Mo or a compound.", "In all 26 whole reactions that were checked against tabulated enthalpies (of metal halides, carbonyls and RuO₄), all four methods put the way from the gaseous precursor to the film too far uphill, by a mean 1.6 to 1.9 eV a molecule (47% to 57% of the mean size). Their spread doesn't show this error, and how it's shared among the steps is unknown.", "A random 75 early fragments were searched again, about three times as hard and from another seed. In rev-vdW-DF2 that found a state over 0.1 eV lower (3% of a mean formation energy) in 6 of them, by at most 0.8 eV. The larger ones among them had had about 50 to 65 starts on PET-MAD, where later ones have 112."], "first_starts_that_became_something_else_on_PET-MAD": {"Pt(CH3)(cod)* + CH3*": 35, "Pt(cod)* + 2 CH3*": 2, "PtH(cyclo[CCH2CH2CHCHCH2CH2CH])(CH3)2*": 1}, "adsorption_energy_eV": {"reaction": "Pt(CH3)2(cod)(g) → Pt(CH3)2(cod)*", "rev-vdW-DF2": -2.1, "r²SCAN+rVV10": -2.68, "optB88-vdW": -2.19, "RPBE": 0.37, "range": "3.05 eV, 166% of their mean size (0.58 eV without RPBE)", "signs": "differ, but only by RPBE's"}, "formation_energy_eV": {"reaction": "Pt(solid) + 10 CH4(g) → Pt(CH3)2(cod)* + 11 H2(g)", "rev-vdW-DF2": 7.82, "r²SCAN+rVV10": 8.36, "optB88-vdW": 7.68, "RPBE": 11.62, "range": "3.94 eV, 44% of their mean size (0.68 eV without RPBE)", "signs": "agree"}, "desorption": {"about": "Whole, by detailed balance with an ideal gas, assuming that every collision sticks with no barrier, on 15 sites a nm². It may react sooner. The adsorbate's atoms vibrate harmonically on a rigid slab, with imaginary modes and those under 50 cm⁻¹ raised to that, which understates the entropy of what is loosely bound.", "°C": [200, 300, 400], "rev-vdW-DF2_zero_point_change_on_adsorbing_eV": -0.03, "free_energy_of_adsorption_at_10_Pa_eV": {"rev-vdW-DF2": [-0.65, -0.34, -0.04], "r²SCAN+rVV10": [-1.22, -0.92, -0.62], "optB88-vdW": [-0.73, -0.43, -0.13]}, "log10_rate_constant_per_s": {"rev-vdW-DF2": [-3.2, 0.6, 3.3], "r²SCAN+rVV10": [-9.4, -4.5, -1.0], "optB88-vdW": [-4.1, -0.2, 2.6], "range": [6.2, 5.1, 4.3]}, "unbound_at_this_structure_or_too_weakly_bound_for_a_rate_in": ["RPBE"]}, "in_rev-vdW-DF2": {"bonded": "Pt to 3 Pt; C to 1 Pt (×2)", "bonds_to_the_slab_Å": {"Pt1–Pt(s)": [2.58, 2.75, 2.83], "C20–Pt(s)": [2.15], "C22–Pt(s)": [2.13]}, "own_bonds_Å": {"Pt1–C2": 2.09, "Pt1–C6": 2.12, "Pt1–C10": 2.32, "Pt1–C12": 2.25, "C10–C12": 1.4, "C12–C14": 1.52, "C14–C17": 1.54, "C17–C20": 1.53, "C20–C22": 1.51, "C22–C24": 1.53, "C10–C27": 1.49, "C24–C27": 1.53}, "bader_charge_e": 0.49, "bader_charges_e": {"Pt1": 0.3, "C2": -0.07, "C6": -0.08, "C10": -0.05, "C12": -0.04, "C14": 0.05, "C17": 0.03, "C20": -0.05, "C22": -0.05, "C24": 0.05, "C27": 0.02}, "work_function_eV": {"clean": 5.94, "with_it": 4.63}, "d_band_centre_of_the_bonded_atoms_when_clean_eV": -2.17, "largest_move_of_a_slab_atom_Å": 0.2, "wavenumbers_cm-1": "44 63 92 113 118 135 142 153 182 185 203 218 221 237 238 266 287 314 345 371 395 478 498 512 572 601 662 679 760 776 784 807 812 818 824 834 870 901 948 968 983 989 1005 1051 1101 1125 1151 1169 1182 1206 1240 1248 1266 1287 1292 1306 1317 1333 1351 1358 1379 1382 1391 1393 1397 1403 1411 1435 1486 2468 2847 2891 2899 2918 2928 2932 2937 2944 2951 2959 2977 3028 3031 3041 3045 3046 3051", "poses_and_their_eV_above_it_on_the_structures_mesh": [["Pt to 3 Pt; C to 1 Pt (×2)", 0.0], ["Pt to 3 Pt; C to 1 Pt (×2)", 0.1], ["Pt to 3 Pt; C to 1 Pt (×2); H to 1 Pt", 0.17], ["Pt to 3 Pt; C to 1 Pt", 0.75]], "structure_Å": "Pt1 0.00 0.00 2.21; C2 0.55 1.76 3.19; H3 -0.09 2.57 2.82; H4 1.59 1.94 2.92; H5 0.43 1.64 4.28; C6 -1.85 0.45 3.15; H7 -2.24 1.35 2.67; H8 -2.51 -0.41 2.96; H9 -1.71 0.61 4.22; C10 1.55 -1.05 3.58; H11 2.10 -0.15 3.87; C12 0.26 -1.16 4.12; H13 0.03 -0.39 4.87; C14 -0.61 -2.39 4.26; H15 -1.48 -2.09 4.86; H16 -0.09 -3.14 4.87; C17 -1.18 -3.03 2.97; H18 -2.17 -3.45 3.20; H19 -1.39 -2.19 2.27; C20 -0.42 -4.13 2.24; H21 -0.85 -5.11 2.50; C22 1.08 -4.29 2.20; H23 1.28 -5.37 2.29; C24 2.07 -3.60 3.14; H25 3.02 -4.14 3.00; H26 1.76 -3.84 4.18; C27 2.45 -2.12 3.06; H28 3.39 -2.00 3.62; H29 2.77 -1.88 2.01; Pt(s) 0.30 -1.66 0.03; Pt(s) -1.11 0.79 0.02; Pt(s) 1.71 0.74 0.09; Pt(s) -1.06 -4.11 0.19; Pt(s) 1.68 -4.10 0.17"}, "run_times": ["a search for a fragment's poses with the learned potential PET-MAD (129 atoms): 2,549 s on 16 vCPUs (AMD EPYC).", "relaxations with a learned potential, and not DFT (129 atoms): 45 s on one shared H100.", "rev-vdW-DF2 relaxation of a slab, 5 runs (100 to 129 atoms): 124 to 615 s each on 16 vCPUs (AMD EPYC, Intel Xeon).", "rev-vdW-DF2 single point on a slab, with a search for lower electronic states, 3 runs (100 to 129 atoms): 39 to 723 s each on 16 vCPUs (AMD EPYC).", "r²SCAN+rVV10 single point on a slab, with a search for lower electronic states, 2 runs (100 to 129 atoms): 258 to 405 s each on 16 vCPUs (AMD EPYC, Intel Xeon).", "optB88-vdW single point on a slab, with a search for lower electronic states, 2 runs (100 to 129 atoms): 83 to 308 s each on 16 vCPUs (AMD EPYC, Intel Xeon).", "RPBE single point on a slab, with a search for lower electronic states, 2 runs (100 to 129 atoms): 85 to 174 s each on 16 vCPUs (AMD EPYC, Intel Xeon).", "rev-vdW-DF2 force constants of an adsorbate by finite differences in the DFT code, 5 runs (129 atoms): 1,270 to 5,397 s each on 16 vCPUs (AMD EPYC, Intel Xeon)."]}